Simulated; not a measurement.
{"series": "Core levels after adsorption of the metal carbonyls on bare monoclinic ZrO₂(-111)", "what_changes": "the metal", "about": "These values are gathered from the members' own records, and the series may have further members that aren't given here. A pair of members is compared in the methods that have both. The methods disagree on it if two put it in opposite orders, each by more than any stated margin, and it's otherwise too close to tell if one is within that margin. Signs are counted likewise. A percentage is null where the mean size is within the margin. Agreement between methods doesn't show that they're right.", "quantities": [{"quantity": "O 1s binding energy from the clean face's vacuum level, in eV", "methods_and_checks": ["Plane-wave PAW DFT in VASP 6.6.1, as the difference of total energies with and without a core hole, corrected on a surface for the hole's periodic images. Each functional takes the same structure, which r²SCAN+rVV10 in our DFT code relaxed, mostly from a learned potential's proposal. Each element's binding energies are tied to one measured line, so the functionals' agreement on their size shows little, and it's their changes between members that test them. The runs have a frozen core, and on our test molecules r²SCAN's 2p shifts of Al, Si, P and S were on average 6 to 7% larger than all-electron PySCF's, by up to 0.6 eV, and some metals' were off by as large a share or more. A small shift whose initial- and final-state parts nearly cancel can be off by a larger one. A member with unlike atoms of an element gives the sort that its note names. Unless the quantity names an element, that atom can be of another element from one member to the next, as the one that binds comes first. Outside metals each face has its own zero, its vacuum level, so a change of binding energy between faces includes that of their potentials, and spectra wouldn't show it as it stands. Members can differ in their site and coverage, and their own records have the known errors."], "members": [{"member": "Mo(CO)6", "note": "", "r²SCAN": 537.37, "HSE06": 537.37, "PBEsol": 537.41}, {"member": "W(CO)6", "note": "1s of O in W(CO)6, bonded to C, and to Zr of the surface; the mean of 1 at 536.21 and 2 at 537.91 in r²SCAN; its sort is unchecked against measurements", "r²SCAN": 537.34, "HSE06": 537.32, "PBEsol": 537.38}], "agreement": {"margin": 0.1, "all methods": {"on_each_member's_sign": {"agree": 2, "disagree": 0}, "on_each_pair's_order": {"agree": 0, "disagree": 0, "too_close_to_tell": 1}}, "HSE06 against r²SCAN": {"on_each_member's_sign": {"agree": 2, "disagree": 0}, "on_each_pair's_order": {"agree": 0, "disagree": 0, "too_close_to_tell": 1}, "mean_absolute_difference_as_percent_of_the_mean_size": 0.0, "mean_absolute_difference_in_changes_between_members_as_percent_of_their_mean_size": null}, "PBEsol against r²SCAN": {"on_each_member's_sign": {"agree": 2, "disagree": 0}, "on_each_pair's_order": {"agree": 0, "disagree": 0, "too_close_to_tell": 1}, "mean_difference": 0.04, "mean_absolute_difference_as_percent_of_the_mean_size": 0.0, "mean_absolute_difference_in_changes_between_members_as_percent_of_their_mean_size": null}}}, {"quantity": "C 1s binding energy from the clean face's vacuum level, in eV", "methods_and_checks": ["Plane-wave PAW DFT in VASP 6.6.1, as the difference of total energies with and without a core hole, corrected on a surface for the hole's periodic images. Each functional takes the same structure, which r²SCAN+rVV10 in our DFT code relaxed, mostly from a learned potential's proposal. Each element's binding energies are tied to one measured line, so the functionals' agreement on their size shows little, and it's their changes between members that test them. The runs have a frozen core, and on our test molecules r²SCAN's 2p shifts of Al, Si, P and S were on average 6 to 7% larger than all-electron PySCF's, by up to 0.6 eV, and some metals' were off by as large a share or more. A small shift whose initial- and final-state parts nearly cancel can be off by a larger one. A member with unlike atoms of an element gives the sort that its note names. Unless the quantity names an element, that atom can be of another element from one member to the next, as the one that binds comes first. Outside metals each face has its own zero, its vacuum level, so a change of binding energy between faces includes that of their potentials, and spectra wouldn't show it as it stands. Members can differ in their site and coverage, and their own records have the known errors."], "members": [{"member": "Mo(CO)6", "note": "", "r²SCAN": 291.98, "HSE06": 292.29, "PBEsol": 292.0}, {"member": "W(CO)6", "note": "1s of C in W(CO)6, bonded to O and W, and to O of the surface; its own record has a doubt; its sort is unchecked against measurements. Its energy was slow to settle, probably as electrons drifted into a level that the hole pulls down, so every functional's value may include some or all of that transfer.", "r²SCAN": 292.06, "HSE06": 292.38, "PBEsol": 292.06}], "agreement": {"margin": 0.1, "all methods": {"on_each_member's_sign": {"agree": 2, "disagree": 0}, "on_each_pair's_order": {"agree": 0, "disagree": 0, "too_close_to_tell": 1}}, "HSE06 against r²SCAN": {"on_each_member's_sign": {"agree": 2, "disagree": 0}, "on_each_pair's_order": {"agree": 0, "disagree": 0, "too_close_to_tell": 1}, "mean_difference": 0.315, "mean_absolute_difference_as_percent_of_the_mean_size": 0.1, "mean_absolute_difference_in_changes_between_members_as_percent_of_their_mean_size": null}, "PBEsol against r²SCAN": {"on_each_member's_sign": {"agree": 2, "disagree": 0}, "on_each_pair's_order": {"agree": 0, "disagree": 0, "too_close_to_tell": 1}, "mean_absolute_difference_as_percent_of_the_mean_size": 0.0, "mean_absolute_difference_in_changes_between_members_as_percent_of_their_mean_size": null}}}, {"quantity": "shift from the substrate's own line, of a surface atom that the species has changed, in eV", "methods_and_checks": ["Plane-wave PAW DFT in VASP 6.6.1, as the difference of total energies with and without a core hole, corrected on a surface for the hole's periodic images. Each functional takes the same structure, which r²SCAN+rVV10 in our DFT code relaxed, mostly from a learned potential's proposal. Each element's binding energies are tied to one measured line, so the functionals' agreement on their size shows little, and it's their changes between members that test them. The runs have a frozen core, and on our test molecules r²SCAN's 2p shifts of Al, Si, P and S were on average 6 to 7% larger than all-electron PySCF's, by up to 0.6 eV, and some metals' were off by as large a share or more. A small shift whose initial- and final-state parts nearly cancel can be off by a larger one. A member with unlike atoms of an element gives the sort that its note names. Unless the quantity names an element, that atom can be of another element from one member to the next, as the one that binds comes first. Outside metals each face has its own zero, its vacuum level, so a change of binding energy between faces includes that of their potentials, and spectra wouldn't show it as it stands. Members can differ in their site and coverage, and their own records have the known errors."], "members": [{"member": "Mo(CO)6", "note": "3d5/2 of surface Zr bonded to 6 O, and to O of the species; its own record has a doubt; its sort is unchecked against measurements. Its energy was slow to settle, probably as electrons drifted into a level that the hole pulls down, so every functional's value may include some or all of that transfer.", "HSE06": 0.05}, {"member": "W(CO)6", "note": "3d5/2 of surface Zr bonded to 6 O, and to O of the species; its own record has a doubt; its sort is unchecked against measurements. Its energy was slow to settle, probably as electrons drifted into a level that the hole pulls down, so every functional's value may include some or all of that transfer.", "HSE06": 0.04, "PBEsol": 0.0}]}]}